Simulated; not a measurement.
{"formula": "Co2PaReO8", "space_group": "Cmmm", "property": "altermagnetism and spin splitting", "method": {"name": "r²SCAN+U (U = 2.3 eV on Co)", "program": "dft", "known_error": "Its classing of a given order agreed with a second analysis for all 137 antiferromagnets in our tests, so it is as sure as the calculated order and structure."}, "notes": ["The values leave out spin–orbit coupling.", "The remaining notes are on the crystal's structure and ground state.", "Few compounds of Pa have been made, so a missing competing phase is likelier than usual.", "In our tests on oxides, the gap in r²SCAN with a U missed measured ones by 0.5 eV on average, and was about as often too wide as too narrow.", "With spin–orbit coupling a gap in r²SCAN+U is usually too narrow, so it needn't be nearer the real one than the gap without.", "r²SCAN+U can choose the wrong magnetic order, or give one to a crystal that really has none."], "structure": {"cell": {"a": 6.523, "b": 6.635, "c": 6.563}, "sites": [["Co", "4k", 0, 0, 0.2621], ["Pa", "2b", 0.5, 0, 0], ["Re", "2c", 0.5, 0, 0.5], ["O", "4g", 0.1936, 0, 0], ["O", "4h", 0.2175, 0, 0.5], ["O", "8n", 0, 0.3072, 0.2871]], "relaxed_in": "r²SCAN+U (U = 2.3 eV on Co)", "starting_structure": "a calculated one from the Alexandria database"}, "values": {"is_altermagnet": false, "largest_spin_moment_within_a_sphere_μB": 2.59}, "ground_state": {"method": "r²SCAN+U", "program": "dft", "energy_above_hull_meV_per_atom": 48, "magnetic_order": "antiferromagnetic"}, "notes_on_the_results": {"notes": ["In the calculated order, spins are opposed in all of the Co–Co pairs at 3.12 Å and in all at 3.44 Å. The real crystal's pattern can be another.", "It isn't an altermagnet, since an inversion takes one spin's atoms to the other's, which makes the two spins' bands the same at every k-point. None of the orders that were searched is one."]}}